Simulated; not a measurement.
{"formula": "CuBeGaSe3", "space_group": "Cm", "property": "point defect", "of": {"defect": "Be vacancy"}, "method": {"name": "HSE06 supercell at one k-point, with the atoms held where r²SCAN left them after a search in PBEsol, and corrected for its size", "program": "VASP 6.6.1, with our DFT code for the band gap and the permittivities, and pydefect 0.10.1 for the correction"}, "notes": ["Charges from +2 to −2 were calculated, in a supercell of 54 atoms whose images lie 11.5 Å apart. There, at one mean-value k-point, away from Γ, VASP relaxed 28 defect structures with PBEsol, and then, with r²SCAN, the best at each charge that the defect held. A relaxation stops, often at its first step in the second functional, once it is predicted to gain under 4 meV more in the first or 8 meV in the second, and that gain is counted. One that runs out of steps may have up to 50 meV left. The size correction (after Kumagai and Oba) uses a static permittivity of 9.7 to 10.3 by axis.", "At a charge of 0 or above, the vacancy's holes can bond the anions around it in many ways. So further starting structures brought those anions together, or moved one towards the empty site. The most promising new structures, if any, were also relaxed in r²SCAN, and count where it finds them clearly lower. A still lower one isn't ruled out.", "The remaining notes are on the crystal's structure and ground state.", "r²SCAN puts Cu's and Ag's filled d levels too high, so such a compound's gap is typically 0.6 to 1.1 eV too narrow, and can close."], "caution": "Some of these results are doubtful; see the notes after them.", "structure": {"cell": {"a": 12.736, "b": 3.841, "c": 5.482, "beta": 115.42}, "sites": [["Cu", "2a", 0, 0, 0], ["Be", "2a", 0.3395, 0, 0.3417], ["Ga", "2a", 0.6694, 0, 0.6829], ["Se", "2a", 0.1771, 0, 0.4139], ["Se", "2a", 0.4933, 0, 0.7338], ["Se", "2a", 0.8373, 0, 0.1153]], "relaxed_in": "r²SCAN", "starting_structure": "a calculated one, made by putting other elements into a structure from the Materials Project or the Crystallography Open Database and relaxing it with the learned potential PET-OMat"}, "values": {"host_band_gap_eV": 1.79, "stable_charges": [0, -1, -2], "further_charges_may_be_stable": true, "transition_levels": [{"charges": "0/-1", "above_valence_band_eV": null, "below_conduction_band_eV": null}, {"charges": "-1/-2", "above_valence_band_eV": null, "below_conduction_band_eV": null}]}, "ground_state": {"method": "r²SCAN", "program": "our DFT code", "energy_above_hull_meV_per_atom": 27, "magnetic_order": "none"}, "notes_on_the_results": {"notes": ["VASP then ran HSE06 on three of the defect's structures and on the perfect cell, with the atoms held. Those are the states that were stable in r²SCAN or might become so, and the hybrid hasn't tested any other charge. The valence-band top is the perfect cell's highest level, moved by r²SCAN's step from its k-point to the true top, and the gap of 1.8 eV is HSE06's by our DFT code.", "A carrier that is widely spread in r²SCAN isn't shown to be localised in the hybrid. In so small a cell its exchange with itself and the size correction then make its level too deep, so that isn't settled. In our tests such acceptors came out 0.15 to 0.35 eV deeper than measured.", "As the Fermi level rises through the gap, the defect's charge goes from 0 to −1, then −2. (0/−1) isn't settled: at a charge of 0, a further hole may well be held like the one before it, but this method can't show by how much. (−1/−2) isn't settled, and came out 0.57 eV above the valence-band top and 1.22 eV below the conduction-band bottom. It isn't known whether the defect can turn positive.", "Counting from the valence-band top, the study from r²SCAN's energies, in the same gap, has (0/−1) not settled; (−1/−2) at 0.32 eV.", "At a charge of −2, its 4 nearest Se (at first 2.20 to 2.28 Å away) move about 0.05 Å inwards. At a charge of −1, with one unpaired electron and 71% of the atoms' spin on three Se and three Cu, its 4 nearest Se (at first 2.20 to 2.28 Å away) move by up to 0.1 Å outwards and 0.1 Å inwards.", "These further numbers aren't settled. By HSE06's own states, at 0, −1 and −2, (0/−1) lies 0.01 eV inside the valence band. The energy of a hole in a wide orbital depends on the cell. At its one k-point, the perfect crystal's highest filled level lies 0.23 eV below the valence-band top, and the hole gains up to 0.12 eV by exchange with itself."], "on_the_method": {"known_error": "This sort of defect wasn't checked systematically, but donors' levels deeper than 0.1 eV were 0.3 eV from measured ones on average, and anion vacancies' 0.5 eV."}}, "run_times": {"this_property": ["Our DFT code, r²SCAN single point (6 atoms, 72 k-points): 5 s on 4 vCPUs (AMD EPYC 9R45).", "Our DFT code, HSE06 single point with band energies (6 atoms, 135 k-points, bands at 4 k-points): 91 s on 16 vCPUs (AMD EPYC).", "Our DFT code, r²SCAN single point with band energies (6 atoms, 144 k-points, bands at 4 k-points): 9 s on 4 vCPUs (AMD EPYC).", "Our DFT code, r²SCAN DFPT Γ-point phonons, permittivity and Born charges with their ground state (6 atoms, 192 k-points, 1,296-point k-mesh for the density and further k-points of its own for the field's response): 2.0 min on 16 vCPUs (AMD EPYC).", "pydefect, finite-size charge corrections, 27 runs: 1 to 3 s each on 4 vCPUs, summing to 61 s.", "Its runs, timed or not, include those on the perfect crystal, and the semilocal search for the defect's structures."]}}